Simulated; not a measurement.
{"title": "On Ru(0001) with an adatom, one Ru atom takes 2 Cl and then 3 CO", "sort": "ligands on a metal's adatom", "process": "A model of a step in thermal atomic layer etching. Materials and reagents are varied systematically, so this pair needn't be a known or workable etch.", "surface": "Ru(0001) with an adatom. The reacting atom is the added Ru. It starts with 3 Ru as neighbours.", "notation": "Each energy is that of its equation's right side less the left, so it's negative where energy is released. What isn't in square brackets is a gas.", "series": [{"series": "On metals with an adatom, a metal atom takes 2 Cl and then 3 CO", "what_changes": "the surface", "here": "Ru(0001) with an adatom"}, {"series": "On Ru(0001) with an adatom, one Ru atom takes 2 Cl and then one CO after another", "what_changes": "their number", "here": 3}], "method": {"slab": "The slab was cut from the crystal at r²SCAN+rVV10's lattice, with 3 atomic layers, of which the lowest is held at the bulk's places. One further atom sits where the crystal would go on. For this record DFT relaxed all but the 25 held atoms of the slab's 76 (Ru₇₆), in a periodic cell of 13.49 by 13.49 Å at 60° (1.57 nm²) that is 25 Å high.", "dft": "Plane-wave PAW DFT in our DFT code, with a cutoff of 570 eV (around which the plane waves fade out), a 3×3 mesh of k-points centred on Γ, Gaussian smearing of 0.1 eV and a dipole correction. Each gas is one molecule in a box, at the same cutoff. Structures were converged on r²SCAN+rVV10's own forces, to 0.03 eV/Å unless a doubt says otherwise, by our optimiser, in which a learned potential only chooses the next point. Each energy is then a single point with a search for lower electronic states, magnetic ones included. The values in rev-vdW-DF2 and RPBE are such single points on r²SCAN+rVV10's structures, and not those methods' own minima or saddles. RPBE has no dispersion term, so can put a state that dispersion binds, as it does a large adsorbed molecule, far too high.", "search": "Each changed surface was searched with the potential PET-MAD-S 1.6, learned from r²SCAN without spin, with D3(BJ) added, in 144 to 192 relaxations from random starts, short hot dynamics and ligands placed anew. The lowest forms were then annealed and ranked again by a second learned potential, for further starts. Only forms in which every ligand is whole and bonded to the reacting atom, and no other metal atom has moved by over 1.6 Å, were counted. Each ligand also had to be no more than 0.3 Å further from the adatom than from the terrace. Molecules' shapes and spins were searched with the learned potential OrbMol-v2. DFT relaxed the lowest one or few of each, and its own lowest is given. A lower form may exist.", "crystal": "The bulk crystal is Ru in the space group P6_3/mmc, relaxed in r²SCAN+rVV10, with a 20×20×11 mesh of k-points."}, "known_errors": ["This sort of step hasn't been checked against measurements on surfaces.", "A search with twice the effort and another seed led DFT to a form of one of the changed surfaces over 0.1 eV lower in 11 of 46 repeated cases (by up to 1.33 eV). Those repeats were made without any deeper search. On halides, slabs with 1.5 to 2.1 times the atoms changed 12 cases' energies by 0.076 eV on average (2.1% of their mean size), and by at most 0.22. VASP, on the same structures and where it found the same total moments, changed 26 cases' energies by 0.035 eV on average (1.3% of their mean size), and by at most 0.18. A finer k-mesh changed 24 cases' energies by 0.007 eV on average (0.2% of their mean size), and by at most 0.08.", "Molecules and crystals passed our check of the changes between like cases, against measured or tabulated enthalpies, which include the vibrations that these energies lack. r²SCAN+rVV10's mean errors, with their shares of the enthalpies' mean size, were 0.17 eV (5%) for 19 sublimations of halides, 0.10 eV (9%) for 13 gaseous dimers and adducts, 0.31 eV (33%) for 9 gas reactions that each exchange two to four F for Cl (half of it from InF₃ alone) and 0.33 eV (35%) for 4 reactions that form gaseous acetylacetonates. In the first two groups its values mostly lie above the enthalpies. On r²SCAN+rVV10's structures the four shares were 4, 8, 50 and 52% in HSE06-D3(BJ); 11, 10, 39 and 46% in rev-vdW-DF2; 43, 42, 41 and 53% in RPBE; 4, 5, 35 and 24% in ωB97M-V.", "No carbonyl was checked against measurements, and these methods may all bind CO far too strongly. The hybrids bind two CO to gaseous CoCl₂, NiCl₂ and CuCl 24 to 59% more weakly than r²SCAN+rVV10 does.", "Energies are electronic ones, extrapolated to no smearing, with no zero-point, thermal or entropy terms and no spin–orbit coupling. They hold for this slab and coverage, and the slab's size wasn't varied for this case.", "These are differences between minima. No barrier was calculated, nor any decomposition of the ligands, and each gas is the one written molecule, though some would condense or form larger ones."], "doubts": ["Some of these results are doubtful; see the notes after them."], "values": [{"quantity": "energy to take up the last ligand", "definition": "[the surface with 2 Cl and 2 CO on its Ru atom] + CO → [the surface with 2 Cl and 3 CO on its Ru atom]", "eV": {"r²SCAN+rVV10": -1.44, "rev-vdW-DF2": -1.35, "RPBE": -0.97}, "agreement": "The 2 methods with dispersion agree on the sign, and span 0.09 eV, or 6% of r²SCAN+rVV10's value. RPBE, without dispersion, has the same sign as r²SCAN+rVV10."}, {"quantity": "energy for the atom to leave with its ligands", "definition": "[the surface with 2 Cl and 3 CO on its Ru atom] → [the surface without its Ru atom] + RuCl₂(CO)₃", "eV": {"r²SCAN+rVV10": 4.85, "rev-vdW-DF2": 4.37, "RPBE": 2.22}, "agreement": "The 2 methods with dispersion agree on the sign, and span 0.48 eV, or 10% of r²SCAN+rVV10's value. RPBE, without dispersion, has the same sign as r²SCAN+rVV10."}, {"quantity": "energy of the whole removal from this site", "definition": "[the starting surface] + 2 HCl + 3 CO → [the surface without its Ru atom] + RuCl₂(CO)₃ + H₂", "eV": {"r²SCAN+rVV10": -4.16, "rev-vdW-DF2": -3.96, "RPBE": -3.65}, "agreement": "The 2 methods with dispersion agree on the sign, and span 0.20 eV, or 5% of r²SCAN+rVV10's value. RPBE, without dispersion, has the same sign as r²SCAN+rVV10."}, {"quantity": "energy of the whole removal from the bulk crystal", "definition": "[one Ru atom's share of the bulk crystal] + 2 HCl + 3 CO → RuCl₂(CO)₃ + H₂", "eV": {"r²SCAN+rVV10": -2.43, "rev-vdW-DF2": -2.23, "RPBE": -2.06}, "agreement": "The 2 methods with dispersion agree on the sign, and span 0.20 eV, or 8% of r²SCAN+rVV10's value. RPBE, without dispersion, has the same sign as r²SCAN+rVV10."}], "notes": ["In the search for the surface with 2 Cl and 2 CO on its Ru atom, the learned potential met a form 0.42 eV below its own lowest, in which a ligand was no longer bonded to the reacting atom, and which DFT didn't calculate. That form was passed over, so the state may be metastable.", "In the search for the surface with 2 Cl and 3 CO on its Ru atom, DFT met a form 0.23 eV lower in which a ligand was no longer bonded to the reacting atom. That form was passed over, so the state may be metastable.", "In rev-vdW-DF2 the atoms' moments differ much from r²SCAN+rVV10's in the starting surface.", "In RPBE the atoms' moments differ much from r²SCAN+rVV10's in the starting surface."], "states": {"about": "All of these are r²SCAN+rVV10's, unless a key names another method. An atom's number is its place in the cell, and a bonded neighbour is any atom within about 1.3 times the sum of the covalent radii. Atoms' moments are Hirshfeld's. Where a molecule has no bound empty level, its LUMO is a state of its box. A d band's centre is taken from 10 eV below the Fermi level to 5 eV above. The dipole is the whole cell's, and is positive where its positive end is on top. Numbers differ from state to state. Positions are those of the reacting atom, its ligands and their bonded neighbours, or of the atoms around a vacancy, with the vacuum along +z.", "each": [{"state": "the starting surface", "formula": "Ru₇₆", "bonded_neighbours_Å": {"Ru76": "Ru69 2.41, Ru64 2.41, Ru68 2.41"}, "bonds_that_tie_it_to_the_surface_Å": {"Ru76": [2.41, 2.41, 2.41]}, "bader_charges_e": {"Ru76": 0.0}, "moments_muB": {"cell": 2.05, "Ru76": 1.57}, "work_function_eV": 4.77, "d_band_centres_from_the_fermi_level_eV": {"Ru76": -1.47}, "dipole_e_Å": 0.26, "positions_Å": "Ru64 10.79 4.57 10.15; Ru68 9.35 7.06 10.15; Ru69 12.23 7.06 10.15; Ru76 10.79 6.23 11.90"}, {"state": "the surface with 2 Cl and 2 CO on its Ru atom", "formula": "Ru₇₆C₂O₂Cl₂", "other_starts_relaxed_by_dft_lie_higher_by_eV": [0.05, 0.05, 0.05], "bonded_neighbours_Å": {"Ru76": "C81 2.01, C79 2.01, Ru68 2.40, Ru64 2.73, Ru69 2.73, Cl78 2.62, Cl77 2.62"}, "bonds_that_tie_it_to_the_surface_Å": {"Ru76": [2.4, 2.73, 2.73]}, "ligands'_bonds_to_metal_atoms_Å": ["Cl: Cl77–Ru72 2.63, Cl77–Ru73 2.52, Cl77–Ru76 2.62", "Cl: Cl78–Ru63 2.52, Cl78–Ru67 2.63, Cl78–Ru76 2.62", "CO: C79–Ru64 2.04, C79–Ru76 2.01", "CO: C81–Ru69 2.04, C81–Ru76 2.01"], "rise_from_its_starting_place_Å": 0.24, "bader_charges_e": {"Ru76": 0.55, "Cl77": -0.52, "Cl78": -0.52, "C79": 0.79, "C81": 0.79, "sum over the ligands": -1.79}, "work_function_eV": 5.32, "d_band_centres_from_the_fermi_level_eV": {"Ru76": -1.57}, "dipole_e_Å": -0.18}, {"state": "the surface with 2 Cl and 3 CO on its Ru atom", "formula": "Ru₇₆C₃O₃Cl₂", "other_starts_relaxed_by_dft_lie_higher_by_eV": [0.03], "bonded_neighbours_Å": {"Ru76": "C83 1.92, C78 1.95, C81 1.95, Ru63 2.63, Ru68 2.82, Ru64 2.83, Cl77 2.77, Cl80 2.78"}, "bonds_that_tie_it_to_the_surface_Å": {"Ru76": [2.63, 2.82, 2.83]}, "ligands'_bonds_to_metal_atoms_Å": ["Cl: Cl77–Ru62 2.55, Cl77–Ru67 2.47, Cl77–Ru76 2.77", "CO: C78–Ru64 2.14, C78–Ru76 1.95", "Cl: Cl80–Ru58 2.54, Cl80–Ru59 2.47, Cl80–Ru76 2.78", "CO: C81–Ru68 2.13, C81–Ru76 1.95", "CO: C83–Ru76 1.92"], "rise_from_its_starting_place_Å": 0.46, "bader_charges_e": {"Ru76": 0.66, "Cl77": -0.51, "C78": 0.8, "Cl80": -0.51, "C81": 0.8, "C83": 1.02, "sum over the ligands": -1.91}, "work_function_eV": 5.41, "d_band_centres_from_the_fermi_level_eV": {"Ru76": -1.73}, "dipole_e_Å": -0.25, "positions_Å": "Ru58 6.77 2.32 10.12; Ru59 9.43 2.32 10.11; Ru62 5.40 4.70 10.12; Ru63 8.12 4.69 10.01; Ru64 10.82 4.66 10.16; Ru67 6.72 7.01 10.11; Ru68 9.45 7.04 10.16; Ru76 9.15 5.29 12.36; Cl77 6.43 5.74 12.20; C78 11.04 4.78 12.29; O79 12.02 4.62 12.93; Cl80 8.18 2.69 12.20; C81 9.66 7.17 12.28; O82 10.02 8.09 12.92; C83 9.09 5.25 14.28; O84 9.10 5.26 15.42"}, {"state": "CO", "formula": "CO", "bader_charges_e": {"C1": 1.21}}, {"state": "the surface without its Ru atom", "formula": "Ru₇₅", "work_function_eV": 5.07, "dipole_e_Å": 0.0}, {"state": "RuCl₂(CO)₃", "formula": "RuC₃O₃Cl₂", "other_starts_relaxed_by_dft_lie_higher_by_eV": [0.39], "bonded_neighbours_Å": {"Ru1": "C8 1.82, C6 1.91, C4 1.91, Cl3 2.32, Cl2 2.32"}, "bader_charges_e": {"Ru1": 1.13, "Cl2": -0.5, "Cl3": -0.5, "C4": 1.09, "C6": 1.09, "C8": 1.12}, "homo_lumo_gap_eV": {"r²SCAN+rVV10": 2.36}, "positions_Å": "Ru1 8.70 8.34 8.75; Cl2 10.88 7.57 8.55; Cl3 8.70 7.67 10.97; C4 7.09 9.26 9.17; O5 6.13 9.81 9.45; C6 8.99 9.18 7.06; O7 9.18 9.68 6.06; C8 7.74 7.03 7.93; O9 7.16 6.18 7.44"}, {"state": "HCl", "formula": "HCl", "bonded_neighbours_Å": {"H1": "Cl2 1.28"}, "bader_charges_e": {"H1": 0.29, "Cl2": -0.29}}, {"state": "H₂", "formula": "H₂", "bonded_neighbours_Å": {"H1": "H2 0.74"}, "bader_charges_e": {"H1": 0.0, "H2": 0.0}}]}, "notes_on_the_results": {"doubts": ["In the surface with 2 Cl and 3 CO on its Ru atom a ligand lies over 0.3 Å nearer to a terrace atom than to the adatom. No form that DFT relaxed kept to that limit, so it was waived.", "The program warned of the electronic state or energy of the surface with 2 Cl and 2 CO on its Ru atom (unconfirmed state).", "The program warned of the electronic state or energy of the surface with 2 Cl and 3 CO on its Ru atom (unconfirmed state)."]}, "run_times": ["r²SCAN+rVV10 relaxation in our DFT code, with the learned potential PET-MAD choosing the steps, 8 runs (76 to 84 atoms): 628 to 2,725 s each on 32 vCPUs (AMD EPYC).", "r²SCAN+rVV10 single point in our DFT code, with a search for lower electronic states, 8 runs (76 to 84 atoms): 625 to 2,213 s each on 32 vCPUs (AMD EPYC).", "rev-vdW-DF2 single point in our DFT code, with a search for lower electronic states (76 atoms): 270 s on 32 vCPUs (AMD EPYC).", "RPBE single point in our DFT code, with a search for lower electronic states (76 atoms): 282 s on 32 vCPUs (AMD EPYC).", "search for low forms with the learned potential PET-MAD and D3(BJ), 6 runs (75 to 84 atoms): 657 to 2,581 s each on 16 vCPUs (AMD EPYC, Intel Xeon).", "anneals by molecular dynamics, and relaxations with a learned potential, and not DFT, 3 runs (75 to 84 atoms): 80 to 162 s each on one shared H100.", "rev-vdW-DF2 single point in our DFT code, with a search for lower electronic states, 3 runs (75 to 84 atoms): 595 to 1,057 s each on 16 vCPUs (AMD EPYC).", "RPBE single point in our DFT code, with a search for lower electronic states, 3 runs (75 to 84 atoms): 503 to 873 s each on 16 vCPUs (AMD EPYC).", "search for a molecule's low forms with the learned potential OrbMol-v2, 4 runs (2 to 9 atoms): 7 to 121 s each on 8 vCPUs (AMD EPYC).", "r²SCAN+rVV10 relaxation of a molecule in our DFT code, with the learned potential OrbMol-v2 choosing the steps, 5 runs (2 to 9 atoms): 10 to 31 s each on 16 vCPUs (AMD EPYC).", "r²SCAN+rVV10 single point of a molecule in our DFT code, with a search for lower electronic states, 5 runs (2 to 9 atoms): 36 to 71 s each on 8 vCPUs (AMD EPYC).", "rev-vdW-DF2 single point of a molecule in our DFT code, with a search for lower electronic states, 4 runs (2 to 9 atoms): 16 to 27 s each on 8 vCPUs (AMD EPYC).", "RPBE single point of a molecule in our DFT code, with a search for lower electronic states, 4 runs (2 to 9 atoms): 8 to 17 s each on 8 vCPUs (AMD EPYC).", "r²SCAN+rVV10 relaxation in our DFT code, with the learned potential PET-MAD choosing the steps (75 atoms): 186 s on 16 vCPUs (AMD EPYC).", "r²SCAN+rVV10 single point in our DFT code, with a search for lower electronic states (75 atoms): 2,138 s on 16 vCPUs (AMD EPYC).", "r²SCAN+rVV10 single point of the bulk crystal in our DFT code, with a search for lower electronic states (2 atoms): 7 s on 16 vCPUs (AMD EPYC).", "rev-vdW-DF2 single point of the bulk crystal in our DFT code, with a search for lower electronic states (2 atoms): 6 s on 16 vCPUs (AMD EPYC).", "RPBE single point of the bulk crystal in our DFT code, with a search for lower electronic states (2 atoms): 5 s on 16 vCPUs (AMD EPYC)."]}